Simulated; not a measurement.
{"formula": "SrCaGa3", "space_group": "Cmcm", "property": "orbital make-up of the electronic states", "method": {"name": "r²SCAN, with Löwdin's projections of the states", "program": "our DFT code", "known_error": "In our tests on 61 crystals, our DFT code and VASP agreed within 0.05 eV on a centre and 1 point on a share nine times in ten, but another choice of orbitals often changes a share by 10 to 60% of itself, and typically moves a centre by 0.1 eV, or by 0.3 for an early metal's d and 0.7 for a metal's p."}, "notes": ["Our DFT code projects the states on free atoms' orbitals, made orthogonal by Löwdin's method, and our own script averages over energy, so counts and shares are approximate.", "A shell's centre is the mean energy of the middle 80% of its filled states, over all its element's atoms, and its marks are the means around their 10% and 90% points. Its count includes its share of the bonds, so a formally empty shell has one too.", "Energies are from the Fermi level, and states are counted down to −17 eV. A shell may have gaps between its marks, so its centre is a mean and needn't be a level. Weight in a distant band can pull a mark far out, and the centre too.", "Densities of states are of both spins, and are converged to about 5%, except beside narrow peaks and in dips. Those at the Fermi level are averaged over about 0.1 eV, so beside a steep edge they take in its tail.", "The rest of the states lies in shells that aren't named, such as most elements' outer s, or in no orbital, as between the atoms. Most metals' empty p shells aren't projected on, so their neighbours' counts and shares take in part of that weight.", "The empty d shells of Sr and Ca are projected on for the shares, and not for the counts.", "The d shells of Sr and Ca are wide enough to take in part of the neighbours' states, so their weight at the Fermi level can be too high."], "values": {"filled_shells": {"Ga 4s": {"electrons_per_atom": 1.2, "centre_eV": -6.25, "lower_mark_eV": -8.4, "upper_mark_eV": -2.6}, "Ga 4p": {"electrons_per_atom": 2.7, "centre_eV": -1.92, "lower_mark_eV": -6.1, "upper_mark_eV": -0.3}}, "states_at_the_fermi_level_per_eV_per_atom": 0.47, "mean_states_per_eV_per_atom_in_ranges_from_the_fermi_level": {"−1.5 to 0 eV": 0.63, "−0.3 to 0 eV": 0.54, "0 to 0.3 eV": 0.45, "0 to 1.5 eV": 0.39}, "shares_at_the_fermi_level_percent": {"Ga 4p": 63, "Sr 4d": 18, "Ca 3d": 14, "Ga 4s": 1, "the rest": 4}, "states_at_the_fermi_level_per_eV_per_atom_of_its_element": {"Sr 4d": 0.42, "Ca 3d": 0.34, "Ga 4s": 0.008, "Ga 4p": 0.5}}, "structure": {"cell": {"a": 4.669, "b": 25.992, "c": 4.288}, "sites": [["Sr", "4c", 0, 0.0722, 0.25], ["Ca", "4c", 0, 0.7962, 0.25], ["Ga", "4c", 0, 0.3795, 0.25], ["Ga", "4c", 0, 0.4761, 0.25], ["Ga", "4c", 0, 0.6717, 0.25]], "relaxed_in": "r²SCAN", "starting_structure": "a calculated one from the Alexandria database"}, "ground_state": {"method": "r²SCAN", "program": "our DFT code", "energy_above_hull_meV_per_atom": 11, "magnetic_order": "none"}, "notes_on_the_results": {"notes": ["Within 1.5 eV of the Fermi level the density of states, per eV and atom and averaged over about 0.1 eV, is highest (0.85) at −0.60 eV. It stays above half of that from −1.58 to +0.23 eV, which reaches beyond those 1.5 eV. Within 1.5 eV of the Fermi level it is lowest (0.31) at +0.55 eV."]}, "run_times": {"this_property": ["Our DFT code, r²SCAN single point with density of states, 2 runs (10 atoms, 8×8×8 k-mesh, 2,940-point k-mesh for the density of states): 57 to 61 s each on 16 vCPUs (AMD EPYC).", "Of these, the runs added for the analysis of the shells (methods run: r²SCAN) used 16 vCPU-minutes.", "Of these, the runs added for the analysis of the Fermi level (methods run: r²SCAN) used 15 vCPU-minutes.", "A calculation may also rest on runs that weren't added for it."]}}